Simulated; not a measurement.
{"formula": "MgS", "space_group": "Fm-3m", "property": "a first look at the phonon spectrum and its stability", "method": {"name": "harmonic phonons in a learned potential, starting from the crystal as relaxed in r²SCAN", "program": "the learned potential PET-MAD", "settings": {"potential": "PET-MAD"}, "run_in": "PET-MAD", "by_quantity": ["standard entropy: PET-MAD, harmonic, on a structure that the potential relaxed and DFT didn't, at 298 K", "heat capacity: PET-MAD, harmonic, at constant volume, on a structure that the potential relaxed and DFT didn't, at 298 K", "highest phonon at Γ without LO–TO splitting: PET-MAD, harmonic, on a structure that the potential relaxed and DFT didn't"], "in_general": "The potential, and not DFT, relaxes the crystal. Force constants come from moving each atom in a supercell. A potential has no electric fields or spins, so the LO–TO splitting is missing. In PET-MAD, 14 of 217 non-magnetic crystals known at room temperature have imaginary modes, and nine in ten of the stable ones' entropies lie within 8% of measured ones (CRC Handbook; Robie and Hemingway, 1995). The potential gives the forces, and no DFT is run. Our own scripts relax the crystal, and find the force constants and frequencies at the calculated wavevectors. phonopy interpolates, and the scripts sum over its modes."}, "notes": ["Harmonic phonons in the learned potential PET-MAD, which learned r²SCAN, from moving each atom in a supercell at least 18 Å across. The potential itself relaxed the crystal, to 17.64 Å³ per atom, and every value here is for that structure, which DFT didn't relax. The potential has no electric fields, so a polar insulator's LO–TO splitting is missing, and the top of its spectrum may be too low.", "Dispersion: every mode's frequency in cm⁻¹ along three lines from Γ, in the reciprocal axes of the conventional cell, up to the wave that doubles the primitive cell. A point with * is interpolated."], "structure": {"cell": {"a": 5.204}, "sites": [["Mg", "4a", 0, 0, 0], ["S", "4b", 0.5, 0.5, 0.5]], "relaxed_in": "r²SCAN", "starting_structure": "a measured one from the Crystallography Open Database"}, "values": {"has_no_imaginary_phonon_by_a_learned_potential": true, "lowest_optical_phonon_at_Γ_(negative_if_imaginary)_by_a_learned_potential_in_cm⁻¹": 241, "highest_phonon_at_Γ_without_the_LO_shift_by_a_learned_potential_in_cm⁻¹": 241, "lowest_phonon_among_the_waves_that_double_the_cell_(negative_if_imaginary)_by_a_learned_potential_in_cm⁻¹": 138, "most_imaginary_phonon_(negative_or_0_if_there_is_none)_by_a_learned_potential_in_cm⁻¹": 0, "top_of_the_phonon_spectrum_by_a_learned_potential_in_cm⁻¹": 404, "mean_phonon_frequency_by_a_learned_potential_in_cm⁻¹": 227, "ratio_of_the_lowest_phonon_gap's_upper_edge_to_its_lower_(1_if_there_is_no_gap)_by_a_learned_potential": 1, "zero-point_energy_by_a_learned_potential_in_meV_per_atom": 42.2, "vibrational_entropy_at_298_K_by_a_learned_potential_in_J/(K·mol_of_atoms)": 25.1, "harmonic_heat_capacity_at_298_K_by_a_learned_potential_in_J/(K·mol_of_atoms)": 22.5}, "notes_on_the_results": {"notes": ["Stability: no mode is imaginary at the wavevectors that were calculated, and the interpolation finds none between them, though it can miss a weak instability to a uniform strain.", "At Γ the optical modes are at 241 (×3) cm⁻¹. The whole spectrum's top is 404 cm⁻¹.", "On the zone's boundary, where a wave doubles the cell, the lowest mode at each point is 138 cm⁻¹ at X and 187 cm⁻¹ at L. The softest has 63% of its kinetic energy on Mg and 37% on S, and moves the atoms mostly across the wavevector. Mg moves furthest.", "The spectrum has no gap wider than 6 cm⁻¹.", "The mean frequency is 227 cm⁻¹. By element it is 223 for Mg and 231 for S. At 298 K the root-mean-square displacement along one axis is 0.093 Å for Mg and 0.080 Å for S.", "The zero-point energy is 42.2 meV per atom, and the vibrational free energy, with it, is 8 meV per atom at 298 K, −99 at 600 K and −300 at 1000 K. At 298 K the entropy is 25.1 and the heat capacity at constant volume 22.5 J/(K·mol of atoms), which is 90% of 3R. These leave out anharmonicity, thermal expansion and any part of the electrons or spins.", "Along (ζ, 0, 0), ζ = 0: 0 (×3), 241 (×3); ζ = 1/4*: 78 (×2), 114, 251 (×2), 335; ζ = 1/2: 115 (×2), 216, 252 (×2), 320; ζ = 3/4*: 132 (×2), 219, 260 (×2), 291; ζ = 1: 138 (×2), 189, 264 (×2), 303.", "Along (ζ, ζ, 0), ζ = 0: as above; ζ = 1/4: 98, 99, 162, 230, 248, 393; ζ = 1/2: 161, 182, 202, 264, 268, 325; ζ = 3/4: 162, 184, 216, 241, 286, 293; ζ = 1: 138 (×2), 189, 264 (×2), 303.", "Along (ζ, ζ, ζ), ζ = 0: as above; ζ = 1/8*: 66 (×2), 104, 242 (×2), 342; ζ = 1/4*: 120 (×2), 190, 236 (×2), 404; ζ = 3/8*: 162 (×2), 219 (×2), 275, 372; ζ = 1/2: 187 (×2), 201 (×2), 305, 365."]}, "run_times": {"this_calculation": ["The learned potential PET-MAD, relaxation, and finite-displacement phonons in a supercell (256 atoms, 12 displacements): 19 s on 4 vCPUs (AMD EPYC).", "phonopy, phonon spectrum and thermal properties from given force constants (2 atoms): 3 s on 4 vCPUs (AMD EPYC).", "phonopy, phonon dispersion from given force constants (2 atoms): 3 s on 4 vCPUs (AMD EPYC).", "Together these used 1.7 vCPU-minutes."]}}